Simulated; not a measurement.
{"formula": "W2MoSe4S2", "space_group": "P3m1", "property": "band gap", "method": {"name": "HSE06, without phonons or spin–orbit coupling, but for the values that name the coupling", "program": "dft", "known_error": "In our tests on 150 semiconductors to which it gave 1 to 4 eV, HSE06 missed the measured gap by 0.3 eV on average, and was up to about 1 eV too narrow in ionic ones."}, "notes": ["The change that spin–orbit coupling makes to the gap is from HSE06 made self-consistent with it.", "In our tests on 16 gaps under 4 eV, HSE06 with the coupling was 0.2 eV narrower than measured on average, and it can be 1 eV narrower in an ionic crystal."], "values": {"band_gap_eV": 1.13, "gap_type": "indirect, but nearly direct", "valence_top_at": "A", "conduction_bottom_at": "K", "least_direct_gap_eV": 1.15, "least_direct_gap_at": "H", "band_gap_with_spin_orbit_eV": 0.83, "gap_type_with_spin_orbit": "direct, or nearly so", "least_direct_gap_with_spin_orbit_eV": 0.83}, "structure": {"cell": {"a": 3.254, "c": 19.983}, "sites": [["W", "1a", 0, 0, 0], ["W", "1a", 0, 0, 0.3498], ["Mo", "1b", "1/3", "2/3", 0.6695], ["Se", "1a", 0, 0, 0.5856], ["Se", "1a", 0, 0, 0.7533], ["Se", "1b", "1/3", "2/3", 0.0842], ["Se", "1b", "1/3", "2/3", 0.9158], ["S", "1b", "1/3", "2/3", 0.273], ["S", "1b", "1/3", "2/3", 0.4266]], "relaxed_in": "r²SCAN+rVV10", "starting_structure": "a calculated one from the Alexandria database"}, "ground_state": {"method": "r²SCAN+rVV10", "program": "dft", "energy_above_hull_meV_per_atom": 21, "band_gap_eV": 0.8, "band_gap_with_spin_orbit_eV": 0.62, "magnetic_order": "none"}, "run_times": {"this_property": ["HSE06 single point with band energies, 2 runs (9 atoms, bands at 3 k-points): 22 s (25 k-points) and 61 s (144 k-points) on 16 vCPUs (AMD EPYC).", "HSE06 single point (9 atoms, 144 k-points): 71 s on 16 vCPUs (AMD EPYC).", "HSE06+SOC single point with band energies (9 atoms, 25 k-points, bands at 3 k-points): 2.6 min on 16 vCPUs (AMD EPYC).", "Together these used 82 vCPU-minutes."]}}